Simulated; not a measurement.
{"formula": "AgAlS2", "space_group": "I-42d", "property": "the gap in a hybrid that is tuned to an exact condition in this crystal", "method": {"name": "an optimally tuned hybrid, starting from the crystal as relaxed in r²SCAN", "program": "Our DFT code; Quantum ESPRESSO 7.5 and the patched development version 8.0dev_s227 for the tuning; Wannier90 4.0.3", "run_in": "an optimally tuned hybrid with spin–orbit coupling", "in_general": "It is a PBE-based variant of Wing et al.'s hybrid (arXiv:2012.03278). Exact exchange has a share 1/ε∞ at long range. At short range it is tuned until removing an electron from a valence Wannier function costs its level's depth. Elements beyond Ni bring spin–orbit coupling. On 16 simple solids' measured cells, ours missed measured gaps by 0.13 eV on average, 0.4 at worst, allowing for omitted zero-point motion. Quantum ESPRESSO gives the energies, Wannier90 the function, pydefect the images' term and our DFT code the bands. Our own scripts find the share and the function's level and spread, and take spin–orbit coupling and off-mesh edges from a simpler hybrid.", "caveats": ["With r²SCAN's permittivity in place of a hybrid's, this version's gaps lay 0.1 eV under the published method's on average in 16 solids, and 0.3 eV under at most."]}, "notes": ["The crystal as relaxed in r²SCAN was calculated, with no atom moved, in a hybrid based on PBE whose share of exact exchange changes smoothly with the distance between electrons, from one value to another, and is half-way at 1.3 Å. That distance, set by a range parameter of 0.2 per bohr, is held fixed. Quantum ESPRESSO and Wannier90 tuned the share, and our DFT code gave the bands."], "structure": {"cell": {"a": 5.732, "c": 10.34}, "sites": [["Ag", "4a", 0, 0, 0], ["Al", "4b", 0, 0, 0.5], ["S", "8d", 0.2953, 0.25, 0.125]], "relaxed_in": "r²SCAN", "starting_structure": "a measured one from the Crystallography Open Database"}, "values": {"band_gap_by_the_optimally_tuned_hybrid_in_eV": 3.83, "excess_of_the_least_direct_gap_over_the_band_gap_by_the_optimally_tuned_hybrid_in_eV": 0, "tuned_share_of_exact_exchange_at_short_range_in_%": 32.2, "spread_of_the_Wannier_function_that_it's_tuned_on_in_Å²": 2.05}, "notes_on_the_results": {"notes": ["At long range the share is 19.0%, the inverse of the electronic permittivity, which by perturbation theory in r²SCAN is 5.26, the mean of the principal values 5.03, 5.37 and 5.37.", "The share at short range was tuned on a Wannier function of the topmost isolated valence bands (11 per formula unit). Of the functions nearest to S, which make up 72% of the levels near the valence top, it had the highest mean level in a first trial. Its centre is at S, and its spread is 2.05 Å².", "In exact theory, taking an electron out of the highest filled level costs just that level's depth. A solid's bands are too spread out to show whether a hybrid obeys this, so it is asked of the function. In a cell of 40 atoms, with 0.42 eV added for the hole's periodic images, taking the electron out cost 0.09 eV more than the depth at a share of 28%, and within 0.01 eV of the depth at a share of 32%. A straight line through those gives the tuned share, 32.2%. An error of a tenth in the images' term would move that by 2.0 points.", "Band gap in the tuned hybrid, with spin–orbit coupling: 3.83 eV, direct, at Γ. Without the coupling the band gap is 3.84 eV."]}, "run_times": {"this_calculation": ["Our DFT code, r²SCAN DFPT permittivity and Born charges with their ground state (8 atoms, 5×5×5 k-mesh, 5×5×5 k-mesh for the density and further k-points of its own for the field's response): 23 s on 16 vCPUs (Intel Xeon).", "pydefect, image-charge correction: 2 s on 4 vCPUs (AMD EPYC).", "Our DFT code, PBE-based global hybrid single point with band energies (8 atoms, 75 k-points, bands at 5 k-points): 71 s on 16 vCPUs (AMD EPYC).", "Our DFT code, range-separated hybrid single point (8 atoms, 75 k-points): 24 s on 16 vCPUs (Intel Xeon).", "Our DFT code, r²SCAN+SOC single point with band energies (8 atoms, 32 k-points, with a search for the band edges over many further k-points): 10 s on 16 vCPUs (Intel Xeon).", "Our DFT code, PBE-based global hybrid+SOC single point with band energies (8 atoms, 75 k-points, bands at 1 k-point): 2.1 min on 16 vCPUs (Intel Xeon)."]}}